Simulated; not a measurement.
{"material": "AuAl₂ on Si(110)", "family": "metallic compounds on silicon and germanium", "design": {"semiconductor": "Si", "face": "(110)", "contact": "AuAl2"}, "name": "AuAl₂ on Si(110)", "semiconductor": "Si", "semiconductor_face": "(110)", "contact": "AuAl2", "contact_structure": "fluorite type", "contact_space_group": "Fm-3m", "spin": "none, so any magnetic order is left out", "terminating_element": null, "segregated_element": null, "method": "Periodic cells of alternating semiconductor and contact, each with two interfaces and its own orientation of the contact, which takes the strain. The learned potential PET-MAD chose each cell's endings and arrangement. Our DFT code then relaxed all but the semiconductor's middle in r²SCAN (PAW, 480 eV). A barrier joins r²SCAN's Fermi level to the bulk's HSE06 band edges through the electrostatic potential in that middle, with spin–orbit coupling in the valence edge. It and the interface energy are means of the cell's two interfaces. The interface energy is against the bulk semiconductor and the strained contact, whose strain energy is the learned potential's, at the chemical potentials given, which are in the middle of any range that is left free, and against the pure element for any added atoms. That with no reservoir has each cell at the potentials that favour it least, of those that the two crystals allow. A relaxation has settled once its forces are under 0.12 eV/Å and the next step promises under 0.03 eV, or once they are under 0.35 eV/Å and two steps have gained under 0.03 eV.", "check_against_measurements": {"summary": "This method failed its comparison with measurements on such contacts. Against published barriers of 12 compound contacts on Si and Ge, half of them sputtered nitrides and most with one reading, it was 0.30 eV off (root mean square). The difference between two contacts was 0.36 eV off, which is worse than the 0.26 eV of predicting none, and had the right sign in only 7 of 18 pairs that differ by 0.2 eV or more. Three of the nitrides, including the worst miss, had an amorphous layer at the interface, which the calculation lacks, but it fails without them too. SiGe and interface energies are unchecked. So these values are this method's, and aren't known to be a real contact's.", "properties": {}}, "notes": ["every interface is clean and at 0 K; the search lets the outer 3 to 4 Å of each crystal mix, which for a reactive metal can take up most or all of the contact, as that may be only 11 Å thick", "the search is short and can miss the lowest arrangement, and the barriers have no image lowering or band bending", "the k-mesh is shifted to leave out the zone's centre, so states at a band's very edge aren't sampled; a negative barrier means that the Fermi level lies in the band, and its size is rough", "VASP supplied the band edges' small steps from the k-mesh to the true extrema, and the spin–orbit shift"], "caution": "Some of these results are doubtful; see the notes after them.", "electron_barrier_eV": 0.74, "hole_barrier_eV": 0.38, "hse06_band_gap_eV": 1.12, "interface_energy_J_per_m2": 1.18, "interface_energy_with_no_reservoir_J_per_m2": 1.24, "values_are": "means over the cells", "cells_without_a_result": 0, "barrier_standard_error_eV": 0.08, "barrier_standard_error_is": "from the 0.14 eV by which such a contact's cells usually scatter", "chemical_potentials_against_the_elements_eV": {"Si": 0.0, "Au": -0.73, "Al": -0.36}, "cells": [{"contact_face": "(110)", "contact_strains_percent": [4.5, 4.5], "area_angstrom2": 83.7, "formula": "Al42Au21Si104", "electron_barrier_eV": 0.65, "hole_barrier_eV": 0.46, "interface_energy_J_per_m2": 0.95, "k_mesh": [4, 4, 1], "largest_force_eV_per_angstrom": 0.026, "relaxation_settled": true, "thickest_mixed_layer_angstrom": 0.0, "contact_atoms": 63, "contact_atoms_over_3.6_angstrom_from_the_semiconductors": 45, "structure_from_the_learned_potential": {"lattice_angstrom": [[7.693, 0.0, 0.0], [0.0, 10.879, 0.0], [1.25, -1.836, 39.479]], "species": ["Al", "Al", "Al", "Al", "Au", "Au", "Al", "Al", "Au", "Al", "Al", "Au", "Au", "Al", "Al", "Al", "Al", "Au", "Si", "Si", "Si", "Si", "Si", "Si", "Si", "Si", "Si", "Si", "Si", "Si", "Si", "Si", "Si", "Si", "Si", "Si", "Si", "Si", "Si", "Si", "Si", "Si", "Si", "Si", "Si", "Si", "Si", "Si", "Si", "Si", "Si", "Si", "Si", "Si", "Si", "Si", "Si", "Si", "Si", "Si", "Si", "Si", "Si", "Si", "Si", "Si", "Si", "Si", "Si", "Si", "Si", "Si", "Si", "Si", "Si", "Si", "Si", "Si", "Si", "Si", "Si", "Si", "Si", "Si", "Si", "Si", "Si", "Si", "Si", "Si", "Si", "Si", "Si", "Si", "Si", "Si", "Si", "Si", "Si", "Si", "Si", "Si", "Si", "Si", "Si", "Si", "Si", "Si", "Si", "Si", "Si", "Si", "Si", "Si", "Si", "Si", "Si", "Si", "Si", "Si", "Si", "Si", "Au", "Al", "Al", "Al", "Al", "Au", "Au", "Al", "Al", "Au", "Al", "Al", "Au", "Au", "Al", "Al", "Al", "Al", "Al", "Al", "Al", "Al", "Al", "Al", "Au", "Au", "Au", "Al", "Al", "Al", "Al", "Al", "Al", "Au", "Au", "Au", "Al", "Al", "Al", "Al", "Al", "Al", "Au", "Au", "Au"], "cartesian_positions_angstrom": [[2.149, 6.925, -15.792], [7.489, 5.34, -15.786], [7.294, 10.656, -15.663], [2.347, 1.608, -15.666], [2.291, 4.288, -15.641], [7.347, 7.977, -15.646], [4.838, 8.885, -15.653], [4.801, 3.376, -15.646], [4.819, 0.693, -15.596], [0.823, 3.257, -13.882], [1.118, 9.007, -13.881], [3.377, 7.833, -13.761], [6.26, 4.435, -13.753], [3.695, 5.268, -13.694], [5.944, 7.004, -13.696], [6.181, 1.614, -13.654], [3.454, 10.641, -13.658], [0.972, 0.695, -13.476], [3.69, 3.969, -11.589], [5.954, 8.292, -11.586], [1.757, 2.55, -11.584], [0.193, 9.712, -11.579], [7.532, 4.004, -11.505], [2.108, 8.256, -11.507], [5.633, 2.606, -11.481], [4.01, 9.652, -11.483], [5.777, 6.844, -9.704], [3.856, 5.412, -9.7], [1.947, 6.782, -9.687], [7.686, 5.474, -9.682], [1.92, 1.357, -9.565], [0.023, 0.022, -9.561], [5.775, 1.345, -9.521], [3.859, 0.03, -9.521], [1.92, 8.126, -7.72], [5.756, 8.131, -7.714], [0.017, 4.122, -7.721], [3.874, 4.117, -7.714], [1.942, 2.768, -7.689], [7.689, 9.481, -7.691], [5.794, 2.755, -7.662], [3.835, 9.492, -7.666], [5.773, 6.8, -5.771], [5.776, 1.363, -5.764], [1.927, 6.797, -5.773], [1.927, 1.37, -5.78], [0.004, -0.006, -5.779], [0.004, 5.446, -5.772], [3.847, -0.0, -5.764], [3.852, 5.444, -5.77], [0.0, 9.519, -3.846], [0.0, 4.08, -3.846], [3.846, 9.519, -3.846], [3.846, 4.08, -3.846], [1.923, 2.72, -3.846], [1.923, 8.159, -3.846], [5.77, 2.72, -3.846], [5.77, 8.159, -3.846], [1.923, 1.36, -1.923], [1.923, 6.8, -1.923], [5.77, 1.36, -1.923], [5.77, 6.8, -1.923], [3.846, 5.44, -1.923], [3.846, 0.0, -1.923], [0.0, 5.44, -1.923], [0.0, 0.0, -1.923], [3.846, 4.08, 0.0], [3.846, 9.519, 0.0], [0.0, 4.08, 0.0], [0.0, 9.519, 0.0], [5.77, 8.159, 0.0], [5.77, 2.72, 0.0], [1.923, 8.159, 0.0], [1.923, 2.72, 0.0], [5.77, 6.8, 1.923], [5.77, 1.36, 1.923], [1.923, 6.8, 1.923], [1.923, 1.36, 1.923], [0.0, 0.0, 1.923], [0.0, 5.44, 1.923], [3.846, 0.0, 1.923], [3.846, 5.44, 1.923], [0.0, 9.519, 3.846], [0.0, 4.08, 3.846], [3.846, 9.519, 3.846], [3.846, 4.08, 3.846], [1.923, 2.72, 3.846], [1.923, 8.159, 3.846], [5.77, 2.72, 3.846], [5.77, 8.159, 3.846], [1.918, 1.355, 5.77], [1.923, 6.798, 5.764], [5.766, 1.352, 5.771], [5.766, 6.805, 5.78], [3.844, 5.428, 5.782], [3.842, 0.002, 5.774], [-0.007, 5.436, 5.767], [-0.002, -0.001, 5.773], [7.668, 4.042, 7.665], [1.934, 8.186, 7.664], [3.828, 4.029, 7.69], [5.775, 8.198, 7.692], [0.014, 9.548, 7.716], [3.85, 9.552, 7.722], [1.895, 2.68, 7.716], [5.753, 2.675, 7.722], [-0.008, 5.455, 9.522], [1.908, 6.77, 9.521], [3.847, 5.444, 9.563], [5.745, 6.778, 9.564], [3.821, 0.017, 9.687], [5.774, 1.326, 9.685], [1.912, 1.387, 9.703], [7.682, 10.835, 9.706], [0.144, 4.193, 11.482], [1.757, 8.025, 11.485], [3.659, 9.419, 11.507], [5.936, 2.799, 11.504], [4.019, 4.25, 11.578], [5.576, 7.965, 11.584], [2.084, 2.832, 11.587], [7.507, 9.384, 11.588], [4.796, 6.105, 13.478], [2.312, 7.027, 13.654], [7.278, 5.176, 13.658], [2.074, 1.533, 13.691], [7.52, 10.676, 13.696], [2.396, 9.846, 13.756], [7.2, 2.364, 13.759], [4.942, 3.538, 13.878], [4.65, 8.669, 13.886], [0.949, 6.106, 15.598], [0.966, 3.418, 15.648], [0.934, 8.793, 15.649], [3.478, 2.509, 15.642], [6.115, 9.699, 15.649], [6.166, 7.019, 15.664], [3.424, 5.191, 15.663], [3.616, 10.751, 15.79], [5.973, 1.454, 15.787], [7.302, 5.147, 17.679], [2.146, 1.542, 17.722], [4.741, 8.774, 17.727], [4.851, 3.441, 17.716], [7.436, 10.661, 17.733], [2.283, 7.067, 17.681], [7.356, 2.479, 17.719], [2.232, 9.731, 17.727], [4.794, 6.107, 17.672], [3.437, 5.154, 19.718], [5.993, 1.51, 19.738], [0.879, 8.779, 19.761], [1.024, 3.45, 19.742], [3.58, 10.684, 19.761], [6.139, 7.061, 19.718], [3.51, 2.48, 19.741], [6.076, 9.728, 19.771], [0.942, 6.112, 19.711], [7.275, 5.177, 21.746], [2.167, 1.518, 21.763], [4.734, 8.772, 21.798], [4.872, 3.418, 21.757], [7.409, 10.695, 21.8], [2.277, 7.065, 21.752], [7.356, 2.481, 21.764], [2.225, 9.733, 21.811], [4.786, 6.108, 21.755]]}, "structure_relaxed_in_r2scan": {"lattice_angstrom": [[7.693, 0.0, 0.0], [0.0, 10.879, 0.0], [1.252, -1.818, 39.488]], "species": ["Al", "Al", "Al", "Al", "Au", "Au", "Al", "Al", "Au", "Al", "Al", "Au", "Au", "Al", "Al", "Al", "Al", "Au", "Si", "Si", "Si", "Si", "Si", "Si", "Si", "Si", "Si", "Si", "Si", "Si", "Si", "Si", "Si", "Si", "Si", "Si", "Si", "Si", "Si", "Si", "Si", "Si", "Si", "Si", "Si", "Si", "Si", "Si", "Si", "Si", "Si", "Si", "Si", "Si", "Si", "Si", "Si", "Si", "Si", "Si", "Si", "Si", "Si", "Si", "Si", "Si", "Si", "Si", "Si", "Si", "Si", "Si", "Si", "Si", "Si", "Si", "Si", "Si", "Si", "Si", "Si", "Si", "Si", "Si", "Si", "Si", "Si", "Si", "Si", "Si", "Si", "Si", "Si", "Si", "Si", "Si", "Si", "Si", "Si", "Si", "Si", "Si", "Si", "Si", "Si", "Si", "Si", "Si", "Si", "Si", "Si", "Si", "Si", "Si", "Si", "Si", "Si", "Si", "Si", "Si", "Si", "Si", "Au", "Al", "Al", "Al", "Al", "Au", "Au", "Al", "Al", "Au", "Al", "Al", "Au", "Au", "Al", "Al", "Al", "Al", "Al", "Al", "Al", "Al", "Al", "Al", "Au", "Au", "Au", "Al", "Al", "Al", "Al", "Al", "Al", "Au", "Au", "Au", "Al", "Al", "Al", "Al", "Al", "Al", "Au", "Au", "Au"], "cartesian_positions_angstrom": [[2.182, 6.926, -15.796], [7.468, 5.325, -15.796], [7.291, 10.649, -15.647], [2.35, 1.588, -15.651], [2.285, 4.297, -15.667], [7.358, 7.943, -15.653], [4.825, 8.885, -15.67], [4.804, 3.36, -15.67], [4.822, 0.686, -15.622], [0.842, 3.243, -13.881], [1.103, 9.004, -13.871], [3.388, 7.837, -13.746], [6.25, 4.416, -13.755], [3.714, 5.263, -13.691], [5.928, 6.992, -13.684], [6.18, 1.598, -13.65], [3.457, 10.648, -13.654], [0.969, 0.686, -13.516], [3.681, 3.962, -11.592], [5.953, 8.296, -11.589], [1.745, 2.544, -11.573], [0.195, 9.716, -11.567], [7.524, 4.01, -11.511], [2.108, 8.25, -11.506], [5.624, 2.597, -11.482], [4.01, 9.663, -11.479], [5.776, 6.841, -9.71], [3.854, 5.412, -9.71], [1.942, 6.78, -9.683], [7.686, 5.473, -9.683], [1.916, 1.362, -9.558], [0.026, 0.018, -9.555], [5.776, 1.345, -9.525], [3.856, 0.031, -9.522], [1.921, 8.124, -7.722], [5.752, 8.129, -7.723], [0.012, 4.124, -7.723], [3.875, 4.121, -7.723], [1.942, 2.774, -7.69], [7.685, 9.475, -7.692], [5.794, 2.754, -7.665], [3.832, 9.495, -7.666], [5.77, 6.801, -5.775], [5.776, 1.361, -5.767], [1.926, 6.796, -5.774], [1.924, 1.372, -5.782], [0.005, -0.008, -5.781], [0.003, 5.447, -5.773], [3.844, 0.002, -5.765], [3.852, 5.443, -5.772], [0.0, 9.519, -3.846], [0.0, 4.08, -3.846], [3.846, 9.519, -3.846], [3.846, 4.08, -3.846], [1.923, 2.72, -3.846], [1.923, 8.159, -3.846], [5.77, 2.72, -3.846], [5.77, 8.159, -3.846], [1.923, 1.36, -1.923], [1.923, 6.8, -1.923], [5.77, 1.36, -1.923], [5.77, 6.8, -1.923], [3.846, 5.44, -1.923], [3.846, 0.0, -1.923], [0.0, 5.44, -1.923], [0.0, 0.0, -1.923], [3.846, 4.08, 0.0], [3.846, 9.519, 0.0], [0.0, 4.08, 0.0], [0.0, 9.519, 0.0], [5.77, 8.159, 0.0], [5.77, 2.72, 0.0], [1.923, 8.159, 0.0], [1.923, 2.72, 0.0], [5.77, 6.8, 1.923], [5.77, 1.36, 1.923], [1.923, 6.8, 1.923], [1.923, 1.36, 1.923], [0.0, 0.0, 1.923], [0.0, 5.44, 1.923], [3.846, 0.0, 1.923], [3.846, 5.44, 1.923], [0.0, 9.519, 3.846], [0.0, 4.08, 3.846], [3.846, 9.519, 3.846], [3.846, 4.08, 3.846], [1.923, 2.72, 3.846], [1.923, 8.159, 3.846], [5.77, 2.72, 3.846], [5.77, 8.159, 3.846], [1.918, 1.356, 5.773], [1.924, 6.797, 5.765], [5.766, 1.352, 5.773], [5.764, 6.807, 5.781], [3.845, 5.428, 5.782], [3.844, 0.003, 5.774], [-0.008, 5.438, 5.767], [-0.001, -0.002, 5.774], [7.668, 4.045, 7.665], [1.938, 8.185, 7.665], [3.827, 4.026, 7.69], [5.778, 8.205, 7.692], [0.018, 9.551, 7.722], [3.848, 9.555, 7.722], [1.894, 2.678, 7.722], [5.757, 2.676, 7.723], [-0.007, 5.455, 9.524], [1.913, 6.769, 9.52], [3.853, 5.439, 9.557], [5.743, 6.782, 9.554], [3.827, 0.02, 9.684], [5.776, 1.325, 9.682], [1.916, 1.388, 9.709], [7.687, 10.837, 9.71], [0.146, 4.202, 11.48], [1.759, 8.014, 11.478], [3.66, 9.427, 11.506], [5.938, 2.789, 11.509], [4.026, 4.255, 11.571], [5.574, 7.962, 11.566], [2.09, 2.836, 11.591], [7.509, 9.381, 11.588], [4.798, 6.109, 13.513], [2.31, 7.025, 13.652], [7.28, 5.196, 13.65], [2.055, 1.533, 13.689], [7.532, 10.684, 13.684], [2.378, 9.838, 13.745], [7.212, 2.381, 13.754], [4.926, 3.551, 13.879], [4.663, 8.669, 13.87], [0.946, 6.108, 15.621], [0.965, 3.434, 15.67], [0.942, 8.787, 15.667], [3.482, 2.496, 15.664], [6.102, 9.729, 15.651], [6.169, 7.024, 15.645], [3.418, 5.205, 15.65], [3.586, 10.746, 15.794], [5.992, 1.467, 15.794], [7.303, 5.167, 17.683], [2.139, 1.527, 17.72], [4.735, 8.778, 17.7], [4.858, 3.45, 17.706], [7.435, 10.677, 17.724], [2.287, 7.066, 17.674], [7.356, 2.483, 17.75], [2.23, 9.734, 17.749], [4.794, 6.113, 17.679], [3.437, 5.149, 19.729], [5.979, 1.498, 19.734], [0.864, 8.78, 19.765], [1.042, 3.47, 19.751], [3.584, 10.7, 19.756], [6.156, 7.068, 19.72], [3.51, 2.484, 19.743], [6.069, 9.722, 19.755], [0.952, 6.126, 19.73], [7.278, 5.174, 21.763], [2.163, 1.52, 21.781], [4.733, 8.784, 21.812], [4.881, 3.444, 21.765], [7.41, 10.683, 21.802], [2.285, 7.072, 21.785], [7.357, 2.488, 21.735], [2.227, 9.737, 21.806], [4.791, 6.116, 21.735]]}}, {"contact_face": "(111)", "contact_strains_percent": [4.5, 2.4], "area_angstrom2": 83.7, "formula": "Al40Au20Si104", "electron_barrier_eV": 0.73, "hole_barrier_eV": 0.39, "interface_energy_J_per_m2": 1.15, "k_mesh": [4, 4, 1], "largest_force_eV_per_angstrom": 0.054, "relaxation_settled": true, "thickest_mixed_layer_angstrom": 0.0, "contact_atoms": 60, "contact_atoms_over_3.6_angstrom_from_the_semiconductors": 42, "structure_from_the_learned_potential": {"lattice_angstrom": [[-7.693, 0.0, 0.0], [-3.846, -10.879, 0.0], [4.498, 3.273, 38.807]], "species": ["Al", "Al", "Al", "Al", "Al", "Au", "Au", "Au", "Au", "Au", "Al", "Al", "Al", "Al", "Al", "Si", "Si", "Si", "Si", "Si", "Si", "Si", "Si", "Si", "Si", "Si", "Si", "Si", "Si", "Si", "Si", "Si", "Si", "Si", "Si", "Si", "Si", "Si", "Si", "Si", "Si", "Si", "Si", "Si", "Si", "Si", "Si", "Si", "Si", "Si", "Si", "Si", "Si", "Si", "Si", "Si", "Si", "Si", "Si", "Si", "Si", "Si", "Si", "Si", "Si", "Si", "Si", "Si", "Si", "Si", "Si", "Si", "Si", "Si", "Si", "Si", "Si", "Si", "Si", "Si", "Si", "Si", "Si", "Si", "Si", "Si", "Si", "Si", "Si", "Si", "Si", "Si", "Si", "Si", "Si", "Si", "Si", "Si", "Si", "Si", "Si", "Si", "Si", "Si", "Si", "Si", "Si", "Si", "Si", "Si", "Si", "Si", "Si", "Si", "Si", "Si", "Si", "Si", "Si", "Al", "Al", "Al", "Al", "Al", "Au", "Au", "Au", "Au", "Au", "Al", "Al", "Al", "Al", "Al", "Al", "Al", "Al", "Al", "Al", "Au", "Au", "Au", "Au", "Au", "Al", "Al", "Al", "Al", "Al", "Al", "Al", "Al", "Al", "Al", "Au", "Au", "Au", "Au", "Au", "Al", "Al", "Al", "Al", "Al"], "cartesian_positions_angstrom": [[-3.435, -5.121, -15.121], [-7.387, -3.04, -15.123], [-3.464, -9.548, -15.096], [-7.397, -7.462, -15.119], [-3.455, -0.869, -15.006], [-6.048, -5.204, -14.569], [-6.062, -0.857, -14.456], [-9.942, -7.323, -14.405], [-2.158, -3.108, -14.108], [-6.053, -9.487, -14.068], [-4.762, -7.269, -13.879], [-0.866, -0.785, -13.689], [-4.817, -3.108, -13.704], [-8.449, -5.295, -13.572], [-8.412, -10.076, -13.043], [-5.92, -8.289, -11.715], [-2.004, -2.564, -11.646], [-3.802, -7.086, -11.581], [-7.726, -6.692, -11.564], [-9.46, -8.31, -11.544], [-7.656, -1.351, -11.482], [-5.692, -2.65, -11.462], [-3.9, -1.121, -11.423], [-3.83, -5.511, -9.76], [-1.951, -4.065, -9.763], [-5.729, -4.112, -9.639], [-5.78, -9.5, -9.652], [-7.695, -5.401, -9.622], [-3.834, -10.83, -9.609], [-9.585, -9.507, -9.523], [-7.682, -10.842, -9.44], [-1.926, -2.755, -7.755], [-3.835, -6.765, -7.733], [-5.755, -2.743, -7.702], [-5.762, -8.117, -7.733], [-7.693, -1.377, -7.722], [-7.695, -6.764, -7.695], [-9.618, -8.121, -7.651], [-3.83, -1.391, -7.619], [-9.619, -9.523, -5.76], [-5.76, -9.503, -5.797], [-5.771, -4.079, -5.765], [-1.915, -4.077, -5.789], [-7.689, -5.435, -5.759], [-3.845, -5.43, -5.781], [-3.838, 0.012, -5.744], [-0.003, -0.013, -5.784], [-7.693, -6.8, -3.846], [-3.846, -6.8, -3.846], [-3.846, -1.36, -3.846], [-7.693, -1.36, -3.846], [-5.77, -2.72, -3.846], [-1.923, -2.72, -3.846], [-5.77, -8.159, -3.846], [-9.616, -8.159, -3.846], [-5.77, -4.08, -1.923], [-1.923, -4.08, -1.923], [-5.77, -9.519, -1.923], [-9.616, -9.519, -1.923], [-3.846, 0.0, -1.923], [0.0, 0.0, -1.923], [-3.846, -5.44, -1.923], [-7.693, -5.44, -1.923], [-3.846, -1.36, 0.0], [-7.693, -1.36, 0.0], [-3.846, -6.8, 0.0], [-7.693, -6.8, 0.0], [-5.77, -8.159, 0.0], [-9.616, -8.159, 0.0], [-1.923, -2.72, 0.0], [-5.77, -2.72, 0.0], [-5.77, -9.519, 1.923], [-9.616, -9.519, 1.923], [-1.923, -4.08, 1.923], [-5.77, -4.08, 1.923], [-3.846, -5.44, 1.923], [-7.693, -5.44, 1.923], [0.0, 0.0, 1.923], [-3.846, 0.0, 1.923], [-3.846, -6.8, 3.846], [-7.693, -6.8, 3.846], [-7.693, -1.36, 3.846], [-3.846, -1.36, 3.846], [-1.923, -2.72, 3.846], [-5.77, -2.72, 3.846], [-9.616, -8.159, 3.846], [-5.77, -8.159, 3.846], [-1.917, -4.088, 5.757], [-5.778, -4.068, 5.795], [-9.613, -9.522, 5.763], [-5.776, -9.522, 5.787], [-0.002, 0.005, 5.783], [-3.85, 0.001, 5.76], [-7.689, -5.459, 5.786], [-3.855, -5.432, 5.744], [-3.86, -6.842, 7.614], [-1.92, -2.692, 7.65], [-3.842, -1.335, 7.691], [-7.689, -6.829, 7.721], [-5.777, -2.685, 7.733], [-9.63, -8.195, 7.706], [-7.702, -1.334, 7.734], [-5.764, -8.206, 7.757], [-3.86, -5.416, 9.435], [-1.954, -4.085, 9.517], [-7.703, -5.405, 9.609], [-7.689, -10.857, 9.62], [-5.759, -4.074, 9.648], [-9.654, -9.569, 9.641], [-5.74, -9.522, 9.762], [-7.709, -0.088, 9.766], [-3.791, -6.59, 11.409], [-9.684, -8.102, 11.459], [-7.722, -6.804, 11.483], [-2.077, -2.896, 11.54], [-3.803, -1.273, 11.559], [-7.739, -1.669, 11.586], [-5.686, -8.029, 11.652], [-5.613, -2.866, 11.713], [-3.129, -4.672, 13.02], [-6.926, -10.729, 13.556], [-10.564, -8.54, 13.706], [-6.824, -6.23, 13.689], [-6.75, -1.82, 13.87], [-5.47, -4.052, 14.068], [-5.531, -8.549, 14.124], [-1.575, -1.867, 14.392], [-9.322, -6.291, 14.47], [-9.322, -10.631, 14.571], [-4.233, -6.315, 15.013], [-4.121, -2.018, 15.096], [-8.058, -4.101, 15.086], [-7.994, -8.471, 15.148], [-4.238, -10.556, 15.136], [-9.291, -10.694, 17.111], [-5.487, -8.514, 16.83], [-9.286, -6.349, 17.022], [-5.465, -4.159, 16.765], [-1.612, -1.997, 16.958], [-4.157, -2.031, 17.682], [-4.177, -10.682, 17.706], [-7.995, -8.515, 17.741], [-4.181, -6.347, 17.612], [-7.987, -4.161, 17.676], [-10.588, -8.499, 18.562], [-6.691, -6.327, 18.507], [-2.879, -4.192, 18.499], [-6.711, -2.01, 18.514], [-6.711, -10.698, 18.519], [-4.15, -1.994, 20.275], [-4.114, -10.674, 20.31], [-8.019, -8.501, 20.334], [-4.14, -6.36, 20.246], [-7.988, -4.186, 20.275], [-2.853, -4.212, 21.098], [-6.674, -1.986, 21.12], [-6.718, -10.699, 21.102], [-10.534, -8.497, 21.202], [-6.706, -6.333, 21.12], [-9.233, -10.679, 21.988], [-5.423, -8.516, 21.792], [-9.238, -6.324, 22.032], [-5.392, -4.177, 21.834], [-1.57, -2.007, 21.693]]}, "structure_relaxed_in_r2scan": {"lattice_angstrom": [[-7.693, 0.0, 0.0], [-3.846, -10.879, 0.0], [4.555, 3.309, 38.822]], "species": ["Al", "Al", "Al", "Al", "Al", "Au", "Au", "Au", "Au", "Au", "Al", "Al", "Al", "Al", "Al", "Si", "Si", "Si", "Si", "Si", "Si", "Si", "Si", "Si", "Si", "Si", "Si", "Si", "Si", "Si", "Si", "Si", "Si", "Si", "Si", "Si", "Si", "Si", "Si", "Si", "Si", "Si", "Si", "Si", "Si", "Si", "Si", "Si", "Si", "Si", "Si", "Si", "Si", "Si", "Si", "Si", "Si", "Si", "Si", "Si", "Si", "Si", "Si", "Si", "Si", "Si", "Si", "Si", "Si", "Si", "Si", "Si", "Si", "Si", "Si", "Si", "Si", "Si", "Si", "Si", "Si", "Si", "Si", "Si", "Si", "Si", "Si", "Si", "Si", "Si", "Si", "Si", "Si", "Si", "Si", "Si", "Si", "Si", "Si", "Si", "Si", "Si", "Si", "Si", "Si", "Si", "Si", "Si", "Si", "Si", "Si", "Si", "Si", "Si", "Si", "Si", "Si", "Si", "Si", "Al", "Al", "Al", "Al", "Al", "Au", "Au", "Au", "Au", "Au", "Al", "Al", "Al", "Al", "Al", "Al", "Al", "Al", "Al", "Al", "Au", "Au", "Au", "Au", "Au", "Al", "Al", "Al", "Al", "Al", "Al", "Al", "Al", "Al", "Al", "Au", "Au", "Au", "Au", "Au", "Al", "Al", "Al", "Al", "Al"], "cartesian_positions_angstrom": [[-3.387, -5.15, -15.095], [-7.362, -3.06, -15.17], [-3.468, -9.568, -15.128], [-7.355, -7.457, -15.159], [-3.415, -0.889, -15.06], [-6.001, -5.227, -14.577], [-6.016, -0.874, -14.524], [-9.871, -7.393, -14.403], [-2.125, -3.111, -14.146], [-6.041, -9.518, -14.127], [-4.728, -7.31, -13.86], [-0.801, -0.788, -13.701], [-4.801, -3.103, -13.725], [-8.418, -5.317, -13.571], [-8.417, -10.085, -13.067], [-5.959, -8.292, -11.715], [-2.034, -2.568, -11.643], [-3.831, -7.09, -11.539], [-7.751, -6.68, -11.55], [-9.474, -8.305, -11.546], [-7.687, -1.357, -11.476], [-5.722, -2.657, -11.476], [-3.936, -1.117, -11.418], [-3.849, -5.507, -9.736], [-1.978, -4.056, -9.757], [-5.743, -4.102, -9.642], [-5.79, -9.493, -9.648], [-7.714, -5.39, -9.617], [-3.85, -10.836, -9.609], [-9.599, -9.51, -9.525], [-7.692, -10.844, -9.437], [-1.936, -2.751, -7.752], [-3.848, -6.765, -7.723], [-5.764, -2.737, -7.708], [-5.773, -8.113, -7.733], [-7.704, -1.374, -7.721], [-7.706, -6.758, -7.695], [-9.63, -8.12, -7.656], [-3.838, -1.39, -7.61], [-9.624, -9.522, -5.765], [-5.765, -9.502, -5.799], [-5.775, -4.073, -5.768], [-1.921, -4.075, -5.788], [-7.694, -5.434, -5.759], [-3.85, -5.426, -5.78], [-3.842, 0.014, -5.742], [-0.008, -0.012, -5.785], [-7.693, -6.8, -3.846], [-3.846, -6.8, -3.846], [-3.846, -1.36, -3.846], [-7.693, -1.36, -3.846], [-5.77, -2.72, -3.846], [-1.923, -2.72, -3.846], [-5.77, -8.159, -3.846], [-9.616, -8.159, -3.846], [-5.77, -4.08, -1.923], [-1.923, -4.08, -1.923], [-5.77, -9.519, -1.923], [-9.616, -9.519, -1.923], [-3.846, 0.0, -1.923], [0.0, 0.0, -1.923], [-3.846, -5.44, -1.923], [-7.693, -5.44, -1.923], [-3.846, -1.36, 0.0], [-7.693, -1.36, 0.0], [-3.846, -6.8, 0.0], [-7.693, -6.8, 0.0], [-5.77, -8.159, 0.0], [-9.616, -8.159, 0.0], [-1.923, -2.72, 0.0], [-5.77, -2.72, 0.0], [-5.77, -9.519, 1.923], [-9.616, -9.519, 1.923], [-1.923, -4.08, 1.923], [-5.77, -4.08, 1.923], [-3.846, -5.44, 1.923], [-7.693, -5.44, 1.923], [0.0, 0.0, 1.923], [-3.846, 0.0, 1.923], [-3.846, -6.8, 3.846], [-7.693, -6.8, 3.846], [-7.693, -1.36, 3.846], [-3.846, -1.36, 3.846], [-1.923, -2.72, 3.846], [-5.77, -2.72, 3.846], [-9.616, -8.159, 3.846], [-5.77, -8.159, 3.846], [-1.913, -4.085, 5.763], [-5.772, -4.065, 5.796], [-9.609, -9.515, 5.767], [-5.772, -9.517, 5.788], [0.004, 0.012, 5.778], [-3.845, 0.003, 5.76], [-7.683, -5.456, 5.786], [-3.85, -5.429, 5.741], [-3.854, -6.836, 7.606], [-1.91, -2.687, 7.656], [-3.832, -1.326, 7.694], [-7.681, -6.818, 7.723], [-5.767, -2.68, 7.731], [-9.621, -8.182, 7.707], [-7.691, -1.332, 7.716], [-5.757, -8.197, 7.754], [-3.846, -5.412, 9.432], [-1.943, -4.073, 9.529], [-7.692, -5.401, 9.614], [-7.672, -10.84, 9.619], [-5.747, -4.062, 9.646], [-9.642, -9.554, 9.637], [-5.713, -9.509, 9.756], [-7.688, -0.081, 9.728], [-3.762, -6.58, 11.405], [-9.664, -8.118, 11.474], [-7.701, -6.811, 11.474], [-2.055, -2.874, 11.56], [-3.787, -1.251, 11.553], [-7.699, -1.652, 11.536], [-5.664, -8.021, 11.639], [-5.578, -2.86, 11.705], [-3.133, -4.674, 13.039], [-6.945, -10.769, 13.579], [-10.591, -8.534, 13.726], [-6.887, -6.24, 13.699], [-6.834, -1.873, 13.854], [-5.498, -4.075, 14.103], [-5.564, -8.561, 14.148], [-1.671, -1.961, 14.44], [-9.361, -6.319, 14.521], [-9.391, -10.67, 14.555], [-4.272, -6.321, 15.039], [-4.193, -2.031, 15.149], [-8.055, -4.136, 15.13], [-8.024, -8.507, 15.18], [-4.299, -10.588, 15.12], [-9.271, -10.676, 17.078], [-5.461, -8.509, 16.82], [-9.27, -6.347, 17.038], [-5.472, -4.167, 16.775], [-1.602, -2.03, 16.977], [-4.176, -2.018, 17.711], [-4.151, -10.705, 17.693], [-7.988, -8.521, 17.759], [-4.161, -6.328, 17.612], [-7.979, -4.177, 17.713], [-10.598, -8.493, 18.559], [-6.671, -6.34, 18.531], [-2.878, -4.187, 18.525], [-6.717, -2.026, 18.54], [-6.687, -10.704, 18.504], [-4.156, -1.981, 20.286], [-4.104, -10.667, 20.306], [-8.014, -8.477, 20.324], [-4.13, -6.344, 20.222], [-7.993, -4.178, 20.285], [-2.867, -4.183, 21.101], [-6.696, -1.985, 21.153], [-6.712, -10.688, 21.065], [-10.541, -8.484, 21.182], [-6.691, -6.328, 21.111], [-9.225, -10.657, 22.004], [-5.423, -8.519, 21.787], [-9.235, -6.308, 22.023], [-5.393, -4.186, 21.874], [-1.595, -1.985, 21.723]]}}, {"contact_face": "(100)", "contact_strains_percent": [1.2, -4.6], "area_angstrom2": 104.6, "formula": "Al54Au24Si141", "electron_barrier_eV": 0.83, "hole_barrier_eV": 0.29, "interface_energy_J_per_m2": 1.44, "rough_electron_barriers_at_the_semiconductors_upper_and_lower_faces_from_the_field_in_its_middle_eV": [0.88, 0.77], "k_mesh": [4, 2, 1], "largest_force_eV_per_angstrom": 0.095, "relaxation_settled": true, "thickest_mixed_layer_angstrom": 0.0, "contact_atoms": 78, "contact_atoms_over_3.6_angstrom_from_the_semiconductors": 57, "structure_from_the_learned_potential": {"lattice_angstrom": [[-7.693, 5.44, 0.0], [-3.846, -10.879, 0.0], [1.112, 4.936, 41.356]], "species": ["Al", "Al", "Al", "Al", "Al", "Al", "Al", "Al", "Al", "Al", "Al", "Al", "Au", "Au", "Au", "Au", "Au", "Au", "Al", "Al", "Al", "Al", "Al", "Al", "Al", "Al", "Al", "Al", "Si", "Si", "Si", "Si", "Si", "Si", "Si", "Si", "Si", "Si", "Si", "Si", "Si", "Si", "Si", "Si", "Si", "Si", "Si", "Si", "Si", "Si", "Si", "Si", "Si", "Si", "Si", "Si", "Si", "Si", "Si", "Si", "Si", "Si", "Si", "Si", "Si", "Si", "Si", "Si", "Si", "Si", "Si", "Si", "Si", "Si", "Si", "Si", "Si", "Si", "Si", "Si", "Si", "Si", "Si", "Si", "Si", "Si", "Si", "Si", "Si", "Si", "Si", "Si", "Si", "Si", "Si", "Si", "Si", "Si", "Si", "Si", "Si", "Si", "Si", "Si", "Si", "Si", "Si", "Si", "Si", "Si", "Si", "Si", "Si", "Si", "Si", "Si", "Si", "Si", "Si", "Si", "Si", "Si", "Si", "Si", "Si", "Si", "Si", "Si", "Si", "Si", "Si", "Si", "Si", "Si", "Si", "Si", "Si", "Si", "Si", "Si", "Si", "Si", "Si", "Si", "Si", "Si", "Si", "Si", "Si", "Si", "Si", "Si", "Si", "Si", "Si", "Si", "Si", "Si", "Si", "Si", "Si", "Si", "Si", "Si", "Si", "Si", "Si", "Si", "Si", "Al", "Al", "Al", "Al", "Al", "Al", "Al", "Al", "Au", "Au", "Au", "Au", "Au", "Au", "Al", "Al", "Al", "Al", "Al", "Al", "Al", "Al", "Al", "Al", "Al", "Al", "Au", "Au", "Au", "Au", "Au", "Au", "Al", "Al", "Al", "Al", "Al", "Al", "Al", "Al", "Al", "Al", "Al", "Al", "Au", "Au", "Au", "Au", "Au", "Au"], "cartesian_positions_angstrom": [[-6.884, -5.228, -16.996], [-6.999, 4.029, -16.99], [-5.031, -8.762, -16.975], [-3.025, -3.43, -16.96], [-7.875, -7.904, -16.954], [-9.729, -4.227, -16.878], [-8.783, -1.596, -16.875], [-5.913, -2.494, -16.858], [-4.978, 0.257, -16.849], [-7.889, 1.152, -16.849], [-4.016, -6.117, -16.784], [-2.094, -0.615, -16.756], [-6.025, 2.267, -15.495], [-3.999, -1.647, -15.391], [-3.966, -10.434, -15.351], [-7.777, -3.443, -15.329], [-2.058, -5.266, -15.341], [-6.012, -7.02, -15.314], [-5.612, -3.23, -13.907], [-4.024, 2.724, -13.932], [-2.927, -3.385, -13.876], [-6.585, 4.217, -13.857], [-9.786, -4.014, -13.832], [-4.285, -5.741, -13.848], [-5.48, -9.217, -13.79], [-7.405, -5.469, -13.717], [-3.896, 0.02, -13.533], [-8.379, 0.406, -13.261], [-6.048, 1.273, -13.21], [-9.683, -2.748, -11.652], [-1.875, -2.782, -11.612], [-3.855, -6.749, -11.608], [-7.632, 4.02, -11.587], [-5.786, -2.509, -11.574], [-7.589, -6.786, -11.555], [-5.684, -8.195, -11.526], [-7.819, -1.297, -11.535], [-3.761, -1.285, -11.463], [-5.707, 2.708, -11.371], [-5.777, -4.008, -9.717], [-9.629, -4.073, -9.693], [-7.679, 5.422, -9.676], [-3.862, -5.397, -9.677], [-7.682, -5.399, -9.638], [-1.93, -4.065, -9.624], [-1.888, 1.359, -9.595], [-7.727, -0.003, -9.579], [-5.74, 1.292, -9.52], [-3.786, -0.005, -9.521], [-9.628, -2.724, -7.734], [-5.769, -2.727, -7.717], [-3.841, -6.763, -7.732], [-7.682, 4.082, -7.719], [-7.68, -6.785, -7.712], [-1.914, -2.718, -7.689], [-5.748, -8.14, -7.692], [-5.759, 2.724, -7.666], [-7.697, -1.374, -7.68], [-3.836, -1.374, -7.639], [-5.766, -4.079, -5.782], [-5.766, 1.36, -5.754], [-1.913, -4.084, -5.769], [-5.762, -9.51, -5.772], [-9.622, -4.072, -5.788], [-3.841, 0.01, -5.748], [-7.694, -5.434, -5.776], [0.001, -0.002, -5.782], [-3.841, -5.439, -5.779], [-7.689, -0.007, -5.764], [-3.846, -1.36, -3.846], [-7.693, -6.8, -3.846], [-7.693, 4.08, -3.846], [-3.846, -6.8, -3.846], [-7.693, -1.36, -3.846], [-5.77, -8.159, -3.846], [-5.77, -2.72, -3.846], [-9.616, -2.72, -3.846], [-1.923, -2.72, -3.846], [-5.77, 2.72, -3.846], [-5.77, -9.519, -1.923], [-5.77, -4.08, -1.923], [-9.616, -4.08, -1.923], [-1.923, -4.08, -1.923], [-5.77, 1.36, -1.923], [-3.846, -5.44, -1.923], [-3.846, 0.0, -1.923], [-7.693, 0.0, -1.923], [0.0, 0.0, -1.923], [-7.693, -5.44, -1.923], [-3.846, -6.8, 0.0], [-3.846, -1.36, 0.0], [-7.693, -1.36, 0.0], [-7.693, 4.08, 0.0], [-7.693, -6.8, 0.0], [-1.923, -2.72, 0.0], [-5.77, -8.159, 0.0], [-5.77, 2.72, 0.0], [-9.616, -2.72, 0.0], [-5.77, -2.72, 0.0], [-1.923, -4.08, 1.923], [-5.77, -9.519, 1.923], [-5.77, 1.36, 1.923], [-9.616, -4.08, 1.923], [-5.77, -4.08, 1.923], [0.0, 0.0, 1.923], [-3.846, -5.44, 1.923], [-7.693, -5.44, 1.923], [-7.693, 0.0, 1.923], [-3.846, 0.0, 1.923], [-7.693, 4.08, 3.846], [-3.846, -6.8, 3.846], [-7.693, -6.8, 3.846], [-7.693, -1.36, 3.846], [-3.846, -1.36, 3.846], [-9.616, -2.72, 3.846], [-1.923, -2.72, 3.846], [-5.77, -2.72, 3.846], [-5.77, 2.72, 3.846], [-5.77, -8.159, 3.846], [-9.622, -4.078, 5.768], [-1.923, -4.078, 5.79], [-5.779, -4.082, 5.762], [-5.773, 1.35, 5.77], [-5.767, -9.521, 5.766], [-7.699, -0.008, 5.793], [-0.002, -0.007, 5.77], [-3.844, -0.004, 5.765], [-7.703, -5.443, 5.768], [-3.85, -5.435, 5.772], [-3.844, -1.372, 7.678], [-5.786, -2.718, 7.678], [-7.697, 4.068, 7.691], [-7.708, -6.816, 7.681], [-9.626, -2.718, 7.69], [-5.769, -8.154, 7.683], [-3.85, -6.786, 7.7], [-5.78, 2.695, 7.703], [-7.706, -1.354, 7.743], [-1.924, -2.738, 7.743], [-3.822, -0.011, 9.589], [-5.813, -4.084, 9.587], [-9.628, -4.081, 9.605], [-7.698, 5.424, 9.609], [-7.723, -5.47, 9.606], [-5.757, -9.507, 9.605], [-3.866, -5.415, 9.626], [-5.771, 1.321, 9.628], [-7.712, -0.016, 9.714], [-1.925, -4.077, 9.715], [-5.805, -2.674, 11.461], [-3.836, -1.424, 11.462], [-9.645, -2.694, 11.512], [-7.69, 4.034, 11.516], [-5.762, -8.14, 11.535], [-7.727, -6.84, 11.534], [-3.848, -6.748, 11.562], [-5.794, 2.647, 11.569], [-7.732, -1.326, 11.712], [-1.911, -2.774, 11.715], [-5.78, -4.011, 13.348], [-1.95, 1.244, 13.34], [-3.866, -0.097, 13.355], [-7.699, -5.347, 13.339], [-9.652, -4.055, 13.412], [-7.688, 5.397, 13.414], [-3.826, -5.351, 13.49], [-5.823, 1.238, 13.492], [-1.894, -3.99, 13.856], [-7.758, -0.121, 13.858], [-9.645, -2.471, 15.3], [-7.708, 3.82, 15.307], [-3.708, -1.37, 15.459], [-5.946, -2.749, 15.46], [-4.612, -6.433, 15.529], [-5.05, 2.304, 15.543], [-6.098, -8.701, 15.556], [-7.413, -6.3, 15.546], [-1.879, -2.998, 16.263], [-7.766, -1.117, 16.269], [-3.844, -8.421, 16.882], [-9.652, -6.572, 16.88], [-3.794, 0.679, 16.999], [-5.869, -4.805, 16.983], [-8.674, 0.662, 18.018], [-3.752, -3.857, 17.983], [-5.908, -0.268, 18.024], [-9.557, -1.997, 18.17], [-7.784, 3.31, 18.162], [-2.793, -1.273, 18.231], [-6.862, -2.856, 18.227], [-5.703, -9.352, 18.383], [-7.787, -5.666, 18.39], [-10.591, -4.779, 18.405], [-4.861, 2.469, 18.461], [-4.823, -6.595, 18.455], [-2.837, -5.621, 19.745], [-8.684, -3.78, 19.863], [-6.76, -7.518, 19.902], [-0.953, -0.354, 19.858], [-6.838, 1.51, 19.773], [-4.826, -2.078, 19.685], [-8.701, 0.681, 21.33], [-6.711, -2.956, 21.312], [-4.789, -6.572, 21.319], [-10.59, -4.786, 21.363], [-4.877, 2.43, 21.35], [-2.935, -1.199, 21.287], [-7.741, -5.66, 21.429], [-5.774, -9.368, 21.415], [-7.692, 3.327, 21.456], [-5.787, -0.281, 21.313], [-3.868, -3.861, 21.349], [-9.67, -1.995, 21.41], [-3.889, -8.386, 22.902], [-9.621, -6.615, 22.938], [-3.868, 0.602, 22.892], [-1.963, -2.952, 22.934], [-7.712, -1.131, 22.882], [-5.784, -4.806, 22.893]]}, "structure_relaxed_in_r2scan": {"lattice_angstrom": [[-7.693, 5.44, 0.0], [-3.846, -10.879, 0.0], [1.139, 4.977, 41.325]], "species": ["Al", "Al", "Al", "Al", "Al", "Al", "Al", "Al", "Al", "Al", "Al", "Al", "Au", "Au", "Au", "Au", "Au", "Au", "Al", "Al", "Al", "Al", "Al", "Al", "Al", "Al", "Al", "Al", "Si", "Si", "Si", "Si", "Si", "Si", "Si", "Si", "Si", "Si", "Si", "Si", "Si", "Si", "Si", "Si", "Si", "Si", "Si", "Si", "Si", "Si", "Si", "Si", "Si", "Si", "Si", "Si", "Si", "Si", "Si", "Si", "Si", "Si", "Si", "Si", "Si", "Si", "Si", "Si", "Si", "Si", "Si", "Si", "Si", "Si", "Si", "Si", "Si", "Si", "Si", "Si", "Si", "Si", "Si", "Si", "Si", "Si", "Si", "Si", "Si", "Si", "Si", "Si", "Si", "Si", "Si", "Si", "Si", "Si", "Si", "Si", "Si", "Si", "Si", "Si", "Si", "Si", "Si", "Si", "Si", "Si", "Si", "Si", "Si", "Si", "Si", "Si", "Si", "Si", "Si", "Si", "Si", "Si", "Si", "Si", "Si", "Si", "Si", "Si", "Si", "Si", "Si", "Si", "Si", "Si", "Si", "Si", "Si", "Si", "Si", "Si", "Si", "Si", "Si", "Si", "Si", "Si", "Si", "Si", "Si", "Si", "Si", "Si", "Si", "Si", "Si", "Si", "Si", "Si", "Si", "Si", "Si", "Si", "Si", "Si", "Si", "Si", "Si", "Si", "Si", "Al", "Al", "Al", "Al", "Al", "Al", "Al", "Al", "Au", "Au", "Au", "Au", "Au", "Au", "Al", "Al", "Al", "Al", "Al", "Al", "Al", "Al", "Al", "Al", "Al", "Al", "Au", "Au", "Au", "Au", "Au", "Au", "Al", "Al", "Al", "Al", "Al", "Al", "Al", "Al", "Al", "Al", "Al", "Al", "Au", "Au", "Au", "Au", "Au", "Au"], "cartesian_positions_angstrom": [[-6.896, -5.255, -17.01], [-7.012, 3.978, -16.993], [-5.05, -8.801, -16.98], [-3.059, -3.468, -16.999], [-7.924, -7.941, -16.957], [-9.749, -4.263, -16.888], [-8.824, -1.622, -16.895], [-5.936, -2.511, -16.856], [-5.001, 0.227, -16.876], [-7.912, 1.111, -16.862], [-4.04, -6.152, -16.82], [-2.102, -0.649, -16.793], [-6.092, 2.234, -15.435], [-3.999, -1.674, -15.427], [-3.978, -10.478, -15.355], [-7.807, -3.481, -15.351], [-2.104, -5.287, -15.358], [-6.027, -7.054, -15.362], [-5.621, -3.232, -13.928], [-4.023, 2.714, -13.93], [-2.902, -3.383, -13.884], [-6.622, 4.206, -13.808], [-9.802, -3.995, -13.826], [-4.31, -5.752, -13.831], [-5.458, -9.21, -13.777], [-7.316, -5.445, -13.686], [-3.823, 0.003, -13.562], [-8.321, 0.47, -13.324], [-5.956, 1.241, -13.102], [-9.68, -2.729, -11.661], [-1.863, -2.793, -11.622], [-3.869, -6.744, -11.59], [-7.636, 4.02, -11.542], [-5.784, -2.52, -11.577], [-7.606, -6.788, -11.532], [-5.684, -8.204, -11.515], [-7.803, -1.271, -11.573], [-3.762, -1.289, -11.455], [-5.714, 2.715, -11.309], [-5.77, -4.002, -9.707], [-9.624, -4.056, -9.695], [-7.676, 5.444, -9.662], [-3.858, -5.392, -9.673], [-7.679, -5.382, -9.631], [-1.928, -4.062, -9.629], [-1.896, 1.366, -9.582], [-7.722, 0.002, -9.594], [-5.735, 1.286, -9.485], [-3.784, -0.004, -9.519], [-9.628, -2.714, -7.736], [-5.769, -2.718, -7.718], [-3.841, -6.755, -7.73], [-7.682, 4.088, -7.716], [-7.681, -6.78, -7.71], [-1.91, -2.714, -7.698], [-5.748, -8.128, -7.69], [-5.759, 2.732, -7.65], [-7.698, -1.369, -7.687], [-3.834, -1.378, -7.637], [-5.766, -4.076, -5.783], [-5.767, 1.357, -5.748], [-1.913, -4.08, -5.774], [-5.762, -9.506, -5.774], [-9.62, -4.068, -5.791], [-3.838, 0.012, -5.75], [-7.693, -5.43, -5.776], [0.003, 0.004, -5.781], [-3.84, -5.435, -5.778], [-7.69, -0.004, -5.767], [-3.846, -1.36, -3.846], [-7.693, -6.8, -3.846], [-7.693, 4.08, -3.846], [-3.846, -6.8, -3.846], [-7.693, -1.36, -3.846], [-5.77, -8.159, -3.846], [-5.77, -2.72, -3.846], [-9.616, -2.72, -3.846], [-1.923, -2.72, -3.846], [-5.77, 2.72, -3.846], [-5.77, -9.519, -1.923], [-5.77, -4.08, -1.923], [-9.616, -4.08, -1.923], [-1.923, -4.08, -1.923], [-5.77, 1.36, -1.923], [-3.846, -5.44, -1.923], [-3.846, 0.0, -1.923], [-7.693, 0.0, -1.923], [0.0, 0.0, -1.923], [-7.693, -5.44, -1.923], [-3.846, -6.8, 0.0], [-3.846, -1.36, 0.0], [-7.693, -1.36, 0.0], [-7.693, 4.08, 0.0], [-7.693, -6.8, 0.0], [-1.923, -2.72, 0.0], [-5.77, -8.159, 0.0], [-5.77, 2.72, 0.0], [-9.616, -2.72, 0.0], [-5.77, -2.72, 0.0], [-1.923, -4.08, 1.923], [-5.77, -9.519, 1.923], [-5.77, 1.36, 1.923], [-9.616, -4.08, 1.923], [-5.77, -4.08, 1.923], [0.0, 0.0, 1.923], [-3.846, -5.44, 1.923], [-7.693, -5.44, 1.923], [-7.693, 0.0, 1.923], [-3.846, 0.0, 1.923], [-7.693, 4.08, 3.846], [-3.846, -6.8, 3.846], [-7.693, -6.8, 3.846], [-7.693, -1.36, 3.846], [-3.846, -1.36, 3.846], [-9.616, -2.72, 3.846], [-1.923, -2.72, 3.846], [-5.77, -2.72, 3.846], [-5.77, 2.72, 3.846], [-5.77, -8.159, 3.846], [-9.621, -4.078, 5.77], [-1.922, -4.075, 5.793], [-5.776, -4.081, 5.764], [-5.777, 1.352, 5.772], [-5.769, -9.521, 5.768], [-7.701, -0.009, 5.795], [-0.002, -0.005, 5.771], [-3.847, -0.003, 5.765], [-7.7, -5.442, 5.769], [-3.846, -5.435, 5.773], [-3.845, -1.37, 7.679], [-5.783, -2.72, 7.681], [-7.696, 4.071, 7.694], [-7.707, -6.815, 7.683], [-9.626, -2.721, 7.696], [-5.768, -8.153, 7.685], [-3.849, -6.787, 7.704], [-5.779, 2.698, 7.705], [-7.704, -1.359, 7.744], [-1.924, -2.731, 7.746], [-3.82, -0.006, 9.589], [-5.813, -4.09, 9.587], [-9.628, -4.085, 9.613], [-7.7, 5.428, 9.614], [-7.723, -5.472, 9.609], [-5.758, -9.502, 9.609], [-3.865, -5.419, 9.633], [-5.769, 1.322, 9.63], [-7.71, -0.013, 9.71], [-1.923, -4.085, 9.708], [-5.811, -2.662, 11.445], [-3.829, -1.439, 11.443], [-9.641, -2.691, 11.516], [-7.694, 4.03, 11.515], [-5.765, -8.138, 11.541], [-7.725, -6.837, 11.539], [-3.846, -6.751, 11.569], [-5.794, 2.651, 11.566], [-7.734, -1.316, 11.707], [-1.908, -2.786, 11.708], [-5.768, -3.997, 13.32], [-1.951, 1.235, 13.335], [-3.876, -0.112, 13.324], [-7.698, -5.338, 13.34], [-9.653, -4.056, 13.412], [-7.689, 5.393, 13.412], [-3.833, -5.344, 13.488], [-5.812, 1.237, 13.478], [-1.894, -4.002, 13.842], [-7.75, -0.104, 13.841], [-9.612, -2.516, 15.322], [-7.724, 3.847, 15.316], [-3.661, -1.355, 15.438], [-6.012, -2.777, 15.443], [-4.613, -6.475, 15.493], [-5.048, 2.351, 15.492], [-6.089, -8.699, 15.542], [-7.407, -6.306, 15.538], [-1.906, -2.962, 16.301], [-7.741, -1.14, 16.304], [-3.833, -8.443, 16.888], [-9.663, -6.569, 16.89], [-3.821, 0.687, 16.987], [-5.842, -4.813, 16.991], [-8.664, 0.665, 18.055], [-3.758, -3.855, 18.042], [-5.9, -0.266, 18.063], [-9.541, -2.032, 18.18], [-7.81, 3.344, 18.175], [-2.825, -1.259, 18.259], [-6.835, -2.867, 18.264], [-5.702, -9.368, 18.361], [-7.8, -5.647, 18.372], [-10.593, -4.784, 18.416], [-4.86, 2.491, 18.449], [-4.787, -6.618, 18.434], [-2.847, -5.64, 19.739], [-8.676, -3.794, 19.866], [-6.746, -7.504, 19.847], [-0.978, -0.339, 19.862], [-6.805, 1.527, 19.762], [-4.83, -2.067, 19.723], [-8.692, 0.681, 21.286], [-6.729, -2.946, 21.309], [-4.792, -6.565, 21.322], [-10.594, -4.789, 21.339], [-4.866, 2.458, 21.339], [-2.929, -1.202, 21.302], [-7.722, -5.669, 21.414], [-5.775, -9.352, 21.394], [-7.688, 3.33, 21.433], [-5.797, -0.252, 21.325], [-3.853, -3.867, 21.338], [-9.662, -2.005, 21.394], [-3.878, -8.387, 22.884], [-9.624, -6.602, 22.914], [-3.871, 0.627, 22.857], [-1.958, -2.972, 22.902], [-7.715, -1.118, 22.869], [-5.781, -4.776, 22.871]]}}], "notes_on_the_results": {"notes": ["at hole barriers under 0.25 eV the Fermi level is inside r²SCAN's own valence band, whose holes may hold the barrier up", "the search could add or remove atoms at the chemical potentials given, as if from a reservoir, and the interface energy includes what that gained; had the two crystals been their only source, with pure elements left over, the same cells would give 1.24 J/m², or less if those elements reacted in turn"]}, "run_times": ["structure search with the learned potential PET-MAD, 3 runs (164 to 219 atoms): 767 to 1,001 s each on 16 vCPUs (AMD EPYC).", "r²SCAN relaxation in our DFT code, 3 runs (164 to 219 atoms): 108 to 291 s each on 16 vCPUs (Intel Xeon).", "r²SCAN single point in our DFT code (167 atoms): 822 s on 16 vCPUs (Intel Xeon).", "r²SCAN single point in our DFT code, 2 runs (164 to 219 atoms): 181 to 183 s each on 16 vCPUs (Intel Xeon)."]}